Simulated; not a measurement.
{"title": "A matched pair for the selective deposition of Si: Si₃H₈, with no inhibitor, on H-terminated Ge and on SiO₂", "precursor": "Si₃H₈ [trisilane]", "series": ["Selective deposition: Si₃H₈ [trisilane], with no inhibitor, on two surfaces. The first is each member in turn, and the second is amorphous SiO₂ with 4.1 OH per nm²", "Selective deposition: each precursor, with no inhibitor, on two surfaces. The first is Ge(100)-(2×1), with one H on each dimer atom, and the second is amorphous SiO₂ with 4.1 OH per nm²"], "method": "Plane-wave PAW DFT, on periodic slabs. Learned potentials quenched any glass and proposed the poses and paths, and r²SCAN+rVV10 refined the lowest, so it gives the structures, bond lengths and charges. The other functionals' energies are single points on those structures, with hybrids only where the slab has a gap. A lower pose or path may exist, and only a few sorts of first reaction were searched.", "known_errors": "Such calculations failed our test of whether they predict a measured selectivity. A kinetic rule, which we fixed beforehand, turned their energies into a call of growth on one surface, on the other, or with no selectivity. It was right for 22 of 50 published cases (44%), where always saying “no selectivity” is right for 25. Of the 25 selective cases it got 6 and had 3 backwards, and it called 9 of the other 25 selective. Where all the functionals agreed it was right for 19 of 38. On 24 further cases it got 11, as does that same guess. This tests the slabs, the energies and that rule together, and says nothing of any one energy's accuracy. The simpler comparisons of rates that are given here weren't tested themselves, and neither they nor the methods' agreement should be read as a forecast of whether or where a film grows. Each surface is one small, ideal patch, which is taken to stay as it is. A rate is that of the most reactive site that was found, however scarce, so a face with few such sites can seem as reactive as one with many. Steps, grain boundaries, dirt, later reactions, the precursor's decomposition in the gas and the growth of nuclei are left out, so a ratio of first steps' rates isn't a film's selectivity. This method's transition states missed our check against measurements: r²SCAN+rVV10 put 18 of 19, mostly of small molecules on silicon and metals, lower against the gas than experiments do, and was off by 0.38 eV on average (76% of their mean size, or 3.7 decades in a rate at 250 °C), and rev-vdW-DF2 by 0.30 eV (59%). A second check judged r²SCAN+rVV10's mean errors by pass marks that we fixed beforehand. Its measurements are mostly of small molecules, and its desorptions mostly of weakly bound ones, near 200 K. The 55 free-energy barriers to desorption from metals were 22% off, mostly too high, which passes, but is no better than guessing one value for all (rev-vdW-DF2 was 30% off, mostly too low, and misses). Without Au and Ag r²SCAN+rVV10's error is 32%, which would miss. The 31 on bare oxides and graphite were 18% off, which passes (rev-vdW-DF2 was 29% off, and misses). The 20 prefactors of desorption were 1.5 decades off, mostly too high, which only just passes, but is no better than guessing one value for all. The 16 free-energy barriers to a first reaction on metals were 26% off, mostly too low, which misses (rev-vdW-DF2 was 26% off, mostly too low, and misses). The 14 free-energy barriers to a layer's decomposition on metals were 51% off, mostly too high, which misses, and is no better than guessing one value for all (rev-vdW-DF2 was 50% off, and misses). The worst was four times too high, in a perfect layer that left its fragments no free site, and 3 more layers gave no value. The 10 chances that a precursor reacts at a collision were 4.2 decades off, too high in 8, which misses, and is no better than guessing one value for all (rev-vdW-DF2 was 4.0 decades off, too high in 8, and misses). About half of those references are our estimates from the dose that saturates a face, whereas the calculation is for its best site. The 12 chances that H₂ or CH₄ reacts at a collision with a metal were 1.6 decades off, too high in 12, which passes (rev-vdW-DF2 was 1.0 decades off, too high in 10, and passes). The 43 full layers' densities were 27% off, which misses. On metals the outcome was right for 42 of 43 molecules that react on heating, and 18 of 27 that leave whole, which misses. Another 5 of its slowest cases hadn't ended. No rate was checked for a precursor of Mo, Ru or Hf, on a native oxide, or for any precursor on a layer. Our H-terminated Ge(100) is taken to keep all its H, but a dimer's loss of H₂ costs only 1.3 eV on average in r²SCAN+rVV10. So a hot face has some bare dimers, whose reactions are left out, and can outweigh those that are given. The SiO₂ slab isn't in its lowest form. The values here count from the slab as it was prepared, unless they say otherwise.", "definitions": "Energies are electronic ones, in eV, with no zero-point term. A binding energy, a top and a reaction energy count from the surface and the molecule apart, and are negative where they lie lower. A reaction's top is its highest saddle, or what stands in for one, and its products may lie higher still. Its barrier is that top above the whole molecule's bound state, as it's given. No barrier was searched between that state and the gas or a path's start, so the desorption barrier is taken as the binding's size. A reaction's values are those of the site where its path was followed, and its product may lie lower at another. A table of the fastest reaction's rates takes each method's own fastest at each temperature. A star marks what is bound to the surface, and ·H a molecule or ligand that has taken up a hydrogen.", "rates": {"about": "Rates are by transition-state theory, from each named method's energies on r²SCAN+rVV10's structures, with a value for each temperature. The spread is the range of the methods' logarithms. rev-vdW-DF2 and optB88-vdW are close kin, so their agreement shows little. Gases are ideal, with their translation, rigid rotation, symmetry number and spin. Calculated vibrations are r²SCAN+rVV10's harmonic ones, of the whole molecule and of the surface's light atoms that it engages. A small imaginary one counts as real, and any under 50 cm⁻¹ is raised to that. Estimated vibrations come from a rule of ours, which turns a gas's rigid motions into soft vibrations and is fitted to calculated ones, so their prefactors are only typical ones. On 919 calculated states, most of them outside that fit, it misses the free energy's thermal part by 12% on average (about 13-fold in a rate at 280 °C), and by far more with bulky ligands, so it's shifted to match a like calculated state where there is one. Every site is taken to cover 0.2 nm², to match the calculated one, to ignore its neighbours and to trap each molecule that strikes it while it's empty. Desorption follows from that by detailed balance. “At once” marks a constant over kT/h, about 10¹³ s⁻¹, where this theory fails and no spread is given. A reaction's rate is how fast an unreacted site is converted for good, if that were its only reaction. A product can fall back until its by-product leaves, or until a further step uses it up, which is assumed to take a second. Only the time that a site spends unreacted is counted, so a rate can exceed that step's. The rate includes the wait for a molecule, so it can't exceed the collisions, and methods that all reach that limit may still differ on the barrier. Tunnelling, other conformers and a weakly bound molecule's free gliding are left out, so the spread isn't the whole error. These are single steps on an ideal face, and not rates of growth.", "celsius": [400, 500, 600], "pressures_Pa": {"precursor": 10}}, "surfaces": {"H-terminated Ge": {"is": "Ge(100)-(2×1), with one H on each dimer atom", "slab's_band_edges_from_the_vacuum_eV": {"r²SCAN+rVV10": {"highest_filled": -4.93, "lowest_empty": -3.54}, "HSE06-D3(BJ)": {"highest_filled": -5.11, "lowest_empty": -3.32}}}, "SiO₂": {"is": "amorphous SiO₂ with 4.1 OH per nm²", "note": "This is one patch of 1.5 nm² of one glass, whose sites differ from each other and from other patches'. It has strained small rings, and hollows about 5 Å deep.", "slab's_band_edges_from_the_vacuum_eV": {"r²SCAN+rVV10": {"highest_filled": -8.15, "lowest_empty": -1.93}, "HSE06-D3(BJ)": {"highest_filled": -9.09, "lowest_empty": -1.75}}}}, "precursor_on_the_clean_surfaces": {"H-terminated Ge": {"cell": "1.28 nm², 80 atoms before the gas, 2×2 k-points and 510 eV", "whole_molecule": {"held_by": "no bond or hydrogen bond, going by distances", "shortest_distances_Å": {"its Si to the face's H": 2.77}, "binding_energy_eV": {"r²SCAN+rVV10": -0.46, "rev-vdW-DF2": -0.43, "optB88-vdW": -0.58, "HSE06-D3(BJ)": -0.69, "ωB97M-V": -0.62, "spread": "0.26 eV (57%)"}, "vibrations": "calculated", "desorption": {"log10_rate_constant_per_second": {"r²SCAN+rVV10": ["at once", "at once", "at once"], "rev-vdW-DF2": ["at once", "at once", "at once"], "optB88-vdW": ["at once", "at once", "at once"], "HSE06-D3(BJ)": [12.4, 13.0, "at once"], "ωB97M-V": [13.0, "at once", "at once"]}}}, "fastest_reaction_by_r²SCAN+rVV10_at_500_C": {"equation": "Ge–H* + Si₃H₈ → Ge–SiH(SiH₃)₂* + H₂", "sort": "exchange of its H with the face's Ge–H", "lengths_at_its_top_Å": {"Ge–H, parting": 2.2, "Si–H, parting": 2.01, "H–H, forming": 0.82, "Si–Ge, forming": 3.77}, "barrier_eV": {"r²SCAN+rVV10": 1.71, "rev-vdW-DF2": 1.4, "optB88-vdW": 1.43, "HSE06-D3(BJ)": 1.69, "ωB97M-V": 2.13, "spread": "0.73 eV (43%)"}, "top_eV": {"r²SCAN+rVV10": 1.25, "rev-vdW-DF2": 0.98, "optB88-vdW": 0.86, "HSE06-D3(BJ)": 1.0, "ωB97M-V": 1.51, "spread": "0.65 eV (52%)"}, "reaction_energy_with_the_by_product_in_the_gas_eV": {"r²SCAN+rVV10": -0.61, "rev-vdW-DF2": -0.66, "optB88-vdW": -0.77, "HSE06-D3(BJ)": -0.84, "ωB97M-V": -0.62, "spread": "0.23 eV (38%)"}, "desorption_barrier_of_the_by_product_eV": {"r²SCAN+rVV10": 0.06, "rev-vdW-DF2": 0.07, "optB88-vdW": 0.09, "HSE06-D3(BJ)": 0.1, "ωB97M-V": 0.1, "spread": "0.04 eV"}, "vibrations": "calculated", "log10_prefactor_per_second_at_500_C": 12.6}, "log10_rate_of_the_fastest_reaction_per_site_per_second": {"r²SCAN+rVV10": [-9.9, -8.6, -7.6], "rev-vdW-DF2": [-7.9, -6.8, -6.0], "optB88-vdW": [-7.0, -6.1, -5.3], "HSE06-D3(BJ)": [-8.1, -7.0, -6.2], "ωB97M-V": [-11.9, -10.3, -9.1], "spread": [4.9, 4.2, 3.8]}, "other_reactions": [{"equation": "Ge–H* + Si₃H₈ → Ge–SiH₂(SiH₃)* + SiH₄", "r²SCAN+rVV10": {"top_eV": 1.53, "reaction_energy_with_the_by_product_in_the_gas_eV": -0.48}}, {"equation": "Si₃H₈ → SiH(SiH₃)₂* + H*", "r²SCAN+rVV10": {"top_eV": 1.55, "reaction_energy_eV": -0.46}}, {"equation": "Ge–H* + Si₃H₈ → Ge–SiH₃* + SiH₃(SiH₃)", "r²SCAN+rVV10": {"top_eV": 1.64, "reaction_energy_with_the_by_product_in_the_gas_eV": -0.36}}, {"equation": "Si₃H₈ → SiH₂(SiH₃)* + SiH₃*", "doubts": ["Some of these results are doubtful; see the notes after them."], "r²SCAN+rVV10": {"top_eV": 2.02, "reaction_energy_eV": -0.42}, "notes_on_the_results": {"doubts": ["Its saddle is DFT's version of a proposed path's top, and wasn't joined to the reactants and the product, so a higher one may lie on the way."]}}]}, "SiO₂": {"cell": "1.45 nm², 101 atoms before the gas, 1×1 k-points and 540 eV", "whole_molecule": {"held_by": "1 dihydrogen bond between its H and the face's H", "shortest_distances_Å": {"its H to the face's H": 1.86}, "binding_energy_eV": {"r²SCAN+rVV10": -0.65, "rev-vdW-DF2": -0.64, "optB88-vdW": -0.9, "HSE06-D3(BJ)": -0.85, "ωB97M-V": -0.73, "spread": "0.26 eV (40%)"}, "vibrations": "calculated", "desorption": {"log10_rate_constant_per_second": {"r²SCAN+rVV10": [13.1, "at once", "at once"], "rev-vdW-DF2": ["at once", "at once", "at once"], "optB88-vdW": [11.3, 12.0, 12.5], "HSE06-D3(BJ)": [11.6, 12.3, 12.8], "ωB97M-V": [12.5, 13.0, "at once"]}}}, "fastest_reaction_by_r²SCAN+rVV10_at_500_C": {"equation": "O–H* + Si₃H₈ → O–SiH(SiH₃)₂* + H₂", "sort": "exchange of its H with the face's O–H", "lengths_at_its_top_Å": {"O–H, parting": 1.18, "Si–H, parting": 1.75, "H–H, forming": 1.04, "Si–O, forming": 1.82}, "barrier_eV": {"r²SCAN+rVV10": 1.65, "rev-vdW-DF2": 1.61, "optB88-vdW": 1.69, "HSE06-D3(BJ)": 1.78, "ωB97M-V": 1.95, "spread": "0.34 eV (21%)"}, "top_eV": {"r²SCAN+rVV10": 1.0, "rev-vdW-DF2": 0.97, "optB88-vdW": 0.79, "HSE06-D3(BJ)": 0.93, "ωB97M-V": 1.21, "spread": "0.42 eV (42%)"}, "reaction_energy_with_the_by_product_in_the_gas_eV": {"r²SCAN+rVV10": -0.95, "rev-vdW-DF2": -0.97, "optB88-vdW": -1.23, "HSE06-D3(BJ)": -1.02, "ωB97M-V": -1.02, "spread": "0.28 eV (29%)"}, "desorption_barrier_of_the_by_product_eV": {"r²SCAN+rVV10": 0.04, "rev-vdW-DF2": 0.05, "optB88-vdW": 0.07, "HSE06-D3(BJ)": 0.06, "ωB97M-V": 0.05, "spread": "0.03 eV"}, "vibrations": "calculated", "log10_prefactor_per_second_at_500_C": 11.8}, "log10_rate_of_the_fastest_reaction_per_site_per_second": {"r²SCAN+rVV10": [-7.9, -7.0, -6.3], "rev-vdW-DF2": [-7.7, -6.8, -6.1], "optB88-vdW": [-6.4, -5.7, -5.1], "HSE06-D3(BJ)": [-7.4, -6.5, -5.9], "ωB97M-V": [-9.5, -8.4, -7.5], "spread": [3.1, 2.7, 2.4]}, "other_reactions": [{"equation": "O–H* + Si₃H₈ → O–SiH₂(SiH₃)* + SiH₄", "r²SCAN+rVV10": {"top_eV": 1.2, "reaction_energy_with_the_by_product_in_the_gas_eV": -1.09}}]}}, "comparison": {"about": "These are calculated steps on ideal slabs, and no forecast of whether or where a film grows, even where the methods agree. A rule that we built on such steps called 22 of 50 published cases of selective deposition rightly (44%), where always saying “no selectivity” gets 25. What follows comes from the same states as the rates above. The precursor's uptake is how often an empty site gains it for at least a second. Where the bound molecule stays that long, every collision is assumed to count, less any that a calculated saddle before that state turns back. Otherwise it's the collisions times the chance of its likeliest reaction that leaves its central atom there. It has a range where a product can fall back or carry that atom off, or where the whole molecule, if it ignored its neighbours, would fill most sites but leaves within a second, as the further step that uses that state up takes a second or no time. Where r²SCAN+rVV10 has a by-product leave within that second, its calculated exit is the further step, and gives no range.", "log10_of_the_precursor's_uptake_on_H-terminated Ge_over_that_on_SiO₂": {"r²SCAN+rVV10": [-2.0, -1.6, -1.3], "rev-vdW-DF2": [-0.2, 0.0, 0.1], "optB88-vdW": [-0.6, -0.4, -0.2], "HSE06-D3(BJ)": [-0.7, -0.5, -0.3], "ωB97M-V": [-2.4, -1.9, -1.6], "spread": [2.2, 1.9, 1.7]}, "at_500_C": "By r²SCAN+rVV10, on H-terminated Ge the precursor is taken up by reacting (Ge–H* + Si₃H₈ → Ge–SiH(SiH₃)₂* + H₂), at about 10^-9 s⁻¹. On H-terminated Ge every H is taken to stay, but some may leave as H₂ at this temperature, and the uptake at the freed atoms, which is left out, could be far faster and so overturn any lead of the other face's. On SiO₂ the precursor is taken up by reacting (O–H* + Si₃H₈ → O–SiH(SiH₃)₂* + H₂), at about 10^-7 s⁻¹. Its calculated uptake is at least tenfold faster on SiO₂ by r²SCAN+rVV10 and ωB97M-V, but within tenfold on the two by rev-vdW-DF2, optB88-vdW and HSE06-D3(BJ). It's under 10^-4 s⁻¹ on both by all 5 methods."}, "run_times": {"about": "Measured hours of all the calculations that this pair draws on, most of which other records share. A card is a GPU.", "programs": ["dft", "dft", "PET-MAD-S 1.6.0", "simple-dftd3 1.7"], "r²SCAN+rVV10": {"core_hours": 626.61}, "rev-vdW-DF2": {"core_hours": 16.06}, "optB88-vdW": {"core_hours": 15.36}, "HSE06-D3(BJ)": {"core_hours": 94.24}, "ωB97M-V": {"core_hours": 279.47, "card_hours": 0.01}, "searches, and other runs": {"core_hours": 166.52, "card_hours": 0.19}}}